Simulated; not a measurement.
{"formula": "K2SrF6", "space_group": "P-1", "property": "refractive index and optical absorption", "method": {"name": "r²SCAN by independent particles, moved to HSE06's gap, without excitons, local fields, phonons or spin–orbit coupling", "program": "dft", "known_error": "In our tests on 54 crystals with direct gaps over 1.2 eV, it missed the refractive index measured below the gap by 3% on average, while Abbe numbers were about a quarter too high, and absorption near the edge was often only half the measured."}, "notes": ["The onsets share the error of HSE06's gap. In our tests on 150 semiconductors to which it gave 1 to 4 eV, HSE06 missed the measured gap by 0.3 eV on average, and was up to about 1 eV too narrow in ionic ones.", "Coordinates of k are in the reciprocal axes of the conventional cell.", "The remaining notes are on the crystal's structure and ground state.", "The gap of a halide in r²SCAN is typically 25 to 35% too narrow, by our tests."], "structure": {"cell": {"a": 3.686, "b": 6.34, "c": 6.975, "alpha": 104.9, "beta": 98.69, "gamma": 106.64}, "sites": [["K", "2i", 0.1497, 0.3987, 0.7062], ["Sr", "1a", 0, 0, 0], ["F", "2i", 0.2045, 0.3044, 0.3226], ["F", "2i", 0.4167, 0.0832, 0.4516], ["F", "2i", 0.4062, 0.7664, 0.0622]], "relaxed_in": "r²SCAN", "starting_structure": "a calculated one from the Alexandria database"}, "values": {"refractive_index_at_long_wavelengths": 1.67, "electronic_permittivity": 2.95, "refractive_index_at_589_nm": 1.79, "refractive_index_at_589_nm_by_polarisation": {"at 33° from c": 1.4, "at 45° from a": 1.41, "at 29° from b": 2.57}, "birefringence_at_long_wavelengths": 0.818, "birefringence_at_589_nm": 1.162, "abbe_number": 5.8, "onset_of_direct_absorption_at_1_per_μm_eV": 3.37, "onset_above_band_gap_eV": 0.03, "onset_of_direct_absorption_at_10_per_μm_eV": 3.37, "direct_absorption_at_589_nm_per_μm": 0, "efficiency_of_an_ideal_solar_cell_0.5_μm_thick_by_direct_absorption_percent": 1.9}, "ground_state": {"method": "r²SCAN", "program": "dft", "energy_above_hull_meV_per_atom": 75, "magnetic_order": "none"}, "notes_on_the_results": {"notes": ["Every transition is moved up by 1.14 eV, which makes the least direct gap 3.37 eV, as in HSE06. The band gap in HSE06 is 3.34 eV, and without phonons nothing is absorbed between the two.", "The transition across r²SCAN's least direct gap, at a point near k = (0.07, −0.36, 0.14), is weak: its Kane energy 2|p|²/m is 0.59 eV, as a mean over polarisations. No transition at that point up to 3.0 eV higher has a mean Kane energy of 1 eV. But absorption is strong just above that gap, so the transition across the least direct gap doesn't describe the edge.", "Some polarisation reaches 1 per μm at 3.37 eV, and each has done so by 9.00 eV. But they don't all reach it at once until 9.17 eV.", "Up to 10 eV, the mean ε₂, smoothed by 0.1 eV, has peaks of 16 at 3.5 eV and 1.7 at 9.1 eV.", "The mean indices, the absorption, its onsets and the efficiency are from n and k averaged over the three principal polarisations, whose permittivities are the eigenvalues of the complex tensor. The electronic permittivity is the mean of those eigenvalues in the static limit, and so needn't be the mean index squared.", "At photon energies where a polarisation has a negative ε₁ and an ε₂ under 0.05, it reflects light and hardly absorbs it, so its k counts as zero in the absorption, the onsets and the efficiency."]}, "run_times": {"this_property": ["HSE06 single point with band energies (9 atoms, 72 k-points, bands at 8 k-points): 12 s on 16 vCPUs (AMD EPYC).", "r²SCAN single point with independent-particle optics (9 atoms, 128 k-points, 71 bands, k·p interpolation between the k-points): 51 s on 4 vCPUs (Intel Xeon).", "r²SCAN single point with independent-particle optics (9 atoms, 128 k-points, 1 k-point for the optics, 20 empty bands): 23 s on 4 vCPUs (Intel Xeon).", "Together these used 8.1 vCPU-minutes."]}}